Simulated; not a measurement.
{"formula": "SrCoIn5", "space_group": "P4/mmm", "property": "orbital make-up of the electronic states", "method": {"name": "r²SCAN, with Löwdin's projections of the states", "program": "our DFT code", "known_error": "In our tests on 61 crystals, our DFT code and VASP agreed within 0.05 eV on a centre and 1 point on a share nine times in ten, but another choice of orbitals often changes a share by 10 to 60% of itself, and typically moves a centre by 0.1 eV, or by 0.3 for an early metal's d and 0.7 for a metal's p."}, "notes": ["Our DFT code projects the states on free atoms' orbitals, made orthogonal by Löwdin's method, and our own script averages over energy, so counts and shares are approximate.", "A shell's centre is the mean energy of the middle 80% of its filled states, over all its element's atoms, and its marks are the means around their 10% and 90% points. Its count includes its share of the bonds, so a formally empty shell has one too.", "Energies are from the Fermi level, and states are counted down to −12 eV, or −17 for In 5s and In 5p. A shell may have gaps between its marks, so its centre is a mean and needn't be a level. Weight in a distant band can pull a mark far out, and the centre too.", "Densities of states are of both spins, and are converged to about 5%, except beside narrow peaks and in dips. Those at the Fermi level are averaged over about 0.1 eV, so beside a steep edge they take in its tail.", "The rest of the states lies in shells that aren't named, such as most elements' outer s, or in no orbital, as between the atoms. Most metals' empty p shells aren't projected on, so their neighbours' counts and shares take in part of that weight.", "The empty d shell of Sr is projected on for the shares, and not for the counts.", "The d shell of Sr is wide enough to take in part of the neighbours' states, so its weight at the Fermi level can be too high.", "These states are calculated without spin–orbit coupling, which would split In 5p.", "The remaining notes are on the crystal's structure and ground state.", "r²SCAN puts the magnetic metals Cr, Fe and Co too low in energy beside many of their compounds, so one that has been made can seem unstable, most of all where that element is among its competing phases."], "caution": "The crystal's structure or ground state is in some doubt; see the notes after the results.", "values": {"filled_shells": {"Co 3d": {"electrons_per_atom": 7.9, "centre_eV": -1.54, "lower_mark_eV": -2.7, "upper_mark_eV": -0.5}, "In 5s": {"electrons_per_atom": 1.2, "centre_eV": -5.29, "lower_mark_eV": -8.1, "upper_mark_eV": -2.0}, "In 5p": {"electrons_per_atom": 2.1, "centre_eV": -2.77, "lower_mark_eV": -6.8, "upper_mark_eV": -0.5}}, "states_at_the_fermi_level_per_eV_per_atom": 0.36, "mean_states_per_eV_per_atom_in_ranges_from_the_fermi_level": {"−1.5 to 0 eV": 0.75, "−0.3 to 0 eV": 0.51, "0 to 0.3 eV": 0.36, "0 to 1.5 eV": 0.44}, "shares_at_the_fermi_level_percent": {"In 5p": 43, "Co 3d": 34, "Sr 4d": 12, "In 5s": 8, "the rest": 3}, "states_at_the_fermi_level_per_eV_per_atom_of_its_element": {"Sr 4d": 0.31, "Co 3d": 0.85, "In 5s": 0.042, "In 5p": 0.22}}, "structure": {"cell": {"a": 4.667, "c": 7.676}, "sites": [["Sr", "1a", 0, 0, 0], ["Co", "1b", 0, 0, 0.5], ["In", "1c", 0.5, 0.5, 0], ["In", "4i", 0, 0.5, 0.3118]], "relaxed_in": "r²SCAN", "starting_structure": "a calculated one from the Alexandria database"}, "ground_state": {"method": "r²SCAN", "program": "our DFT code", "energy_above_hull_meV_per_atom": 89, "magnetic_order": "antiferromagnetic"}, "notes_on_the_results": {"notes": ["Within 1.5 eV of the Fermi level the density of states, per eV and atom and averaged over about 0.1 eV, is highest (1.03) at −1.00 eV. It stays above half of that from −2.58 to −0.12 eV, which reaches beyond those 1.5 eV. Within 1.5 eV of the Fermi level it is lowest (0.34) at +0.10 eV.", "The remaining notes are on the crystal's structure and ground state.", "Only some starts reach its moments, and DFT often gives such a metal moments that the real one lacks, so this one's may not be real."]}, "run_times": {"this_property": ["Our DFT code, r²SCAN single point with density of states, 2 runs (14 atoms, 180 k-points, 900-point k-mesh for the density of states, spin-polarised): 44 to 50 s each on 16 vCPUs (AMD EPYC).", "Of these, the runs added for the analysis of the shells (methods run: r²SCAN) used 12 vCPU-minutes.", "Of these, the runs added for the analysis of the Fermi level (methods run: r²SCAN) used 13 vCPU-minutes.", "A calculation may also rest on runs that weren't added for it."]}}